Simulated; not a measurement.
{"formula": "V4W3Ru2", "space_group": "P-3m1", "property": "plasma frequency and Fermi velocity", "method": {"name": "r²SCAN", "program": "The DFT code and BoltzTraP2 26.3.1", "known_error": "In our tests on 28 metals, its plasma frequencies missed the measured ones by 13% in the median and were mostly too high, most of all in the magnets Fe and FeSn, at 1.7 and 2.6 times the measured."}, "notes": ["BoltzTraP2 interpolated the bands from 3982 irreducible k-points. The sums over the Fermi surface are at 300 K, without spin–orbit coupling. The plasma frequency is Drude's, unscreened. All electrons are taken to have one mean free path λ, which isn't calculated. Correlations that make electrons heavier are left out."], "values": {"plasma_frequency_eV": 4.42, "rms_fermi_velocity_1e5_m_per_s": 4.27, "resistivity_times_mean_free_path_1e-16_ohm_m2": 12.2, "lowest_plasma_frequency_eV": 3.92, "highest_plasma_frequency_eV": 5.28, "resistivity_times_mean_free_path_along_best_axis_1e-16_ohm_m2": 9.82, "resistivity_times_mean_free_path_along_worst_axis_1e-16_ohm_m2": 13.8}, "structure": {"cell": {"a": 4.302, "c": 7.93}, "sites": [["V", "2c", 0, 0, 0.3307], ["V", "2d", "1/3", "2/3", 0.107], ["W", "1a", 0, 0, 0], ["W", "2d", "1/3", "2/3", 0.442], ["Ru", "2d", "1/3", "2/3", 0.782]], "relaxed_in": "r²SCAN", "starting_structure": "a calculated one from the Alexandria database"}, "ground_state": {"method": "r²SCAN", "program": "dft", "energy_above_hull_meV_per_atom": 59, "magnetic_order": "none"}, "notes_on_the_results": {"notes": ["The plasma frequency is 3.92 eV in the ab plane and 5.28 along c, with a root mean square of 4.42. On their own k-mesh, these sums have 0.58 states per eV and atom at the Fermi level.", "The resistivity times λ is 13.8 × 10⁻¹⁶ Ω m² in the ab plane and 9.82 along c, with a harmonic mean of 12.2."]}, "run_times": {"this_property": ["r²SCAN single point with band energies (9 atoms, 405 k-points, bands at 84 k-points): 15 s on 4 vCPUs (AMD EPYC).", "r²SCAN single point with band energies, 11 runs (9 atoms, 405 k-points): from 9 s (bands at 202 k-points) to 25 s (bands at 1,327 k-points) on 16 vCPUs (AMD EPYC), summing to 2.8 min.", "BoltzTraP2, band interpolation and Boltzmann transport, 4 runs (9 atoms, 7 bands): from 7 s (202 irreducible k-points) to 20 s (1,419 irreducible k-points) on 4 vCPUs (AMD EPYC), summing to 48 s.", "BoltzTraP2, band interpolation and Boltzmann transport (9 atoms, 7 bands, 3,982 irreducible k-points): 74 s on 32 vCPUs (AMD EPYC).", "Together these used 88 vCPU-minutes."]}}